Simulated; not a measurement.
{"formula": "ZrTi2Al", "space_group": "P4/mmm", "property": "orbital make-up of the electronic states", "method": {"name": "r²SCAN, with Löwdin's projections of the states", "program": "our DFT code", "known_error": "In our tests on 61 crystals, our DFT code and VASP agreed within 0.05 eV on a centre and 1 point on a share nine times in ten, but another choice of orbitals often changes a share by 10 to 60% of itself, and typically moves a centre by 0.1 eV, or by 0.3 for an early metal's d and 0.7 for a metal's p."}, "notes": ["Our DFT code projects the states on free atoms' orbitals, made orthogonal by Löwdin's method, and our own script averages over energy, so counts and shares are approximate.", "A shell's centre is the mean energy of the middle 80% of its filled states, over all its element's atoms, and its marks are the means around their 10% and 90% points. Its count includes its share of the bonds, so a formally empty shell has one too.", "Energies are from the Fermi level, and states are counted down to −17 eV. A shell may have gaps between its marks, so its centre is a mean and needn't be a level. Weight in a distant band can pull a mark far out, and the centre too.", "Densities of states are of both spins, and are converged to about 5%, except beside narrow peaks and in dips. Those at the Fermi level are averaged over about 0.1 eV, so beside a steep edge they take in its tail.", "The rest of the states lies in shells that aren't named, such as most elements' outer s, or in no orbital, as between the atoms. Most metals' empty p shells aren't projected on, so their neighbours' counts and shares take in part of that weight.", "The remaining notes are on the crystal's structure and ground state.", "r²SCAN can give a metal moments that are too large, or that the real one lacks, and can choose the wrong order."], "caution": "The crystal's structure or ground state is in some doubt; see the notes after the results.", "structure": {"cell": {"a": 4.171, "c": 4.199}, "sites": [["Zr", "1a", 0, 0, 0], ["Ti", "2e", 0, 0.5, 0.5], ["Al", "1c", 0.5, 0.5, 0]], "relaxed_in": "r²SCAN", "starting_structure": "a calculated one from the Alexandria database"}, "values": {"filled_shells": {"Zr 4d": {"electrons_per_atom": 3.4, "centre_eV": -1.76, "lower_mark_eV": -3.9, "upper_mark_eV": -0.5}, "Ti 3d": {"electrons_per_atom": 2.8, "centre_eV": -1.46, "lower_mark_eV": -3.2, "upper_mark_eV": -0.4}, "Al 3p": {"electrons_per_atom": 2.5, "centre_eV": -2.49, "lower_mark_eV": -4.3, "upper_mark_eV": -1.1}}, "states_at_the_fermi_level_per_eV_per_atom": 0.55, "mean_states_per_eV_per_atom_in_ranges_from_the_fermi_level": {"−1.5 to 0 eV": 0.86, "−0.3 to 0 eV": 0.45, "0 to 0.3 eV": 1.24, "0 to 1.5 eV": 1.07}, "shares_at_the_fermi_level_percent": {"Ti 3d": 55, "Zr 4d": 30, "Al 3p": 7, "the rest": 8}, "states_at_the_fermi_level_per_eV_per_atom_of_its_element": {"Zr 4d": 0.66, "Ti 3d": 0.61, "Al 3p": 0.15}}, "ground_state": {"method": "r²SCAN", "program": "our DFT code", "energy_above_hull_meV_per_atom": 36, "magnetic_order": "antiferromagnetic"}, "notes_on_the_results": {"notes": ["Within 1.5 eV of the Fermi level the density of states, per eV and atom and averaged over about 0.1 eV, is highest (1.71) at +0.50 eV. It stays above half of that from +0.03 to +0.88 eV. Within 1.5 eV of the Fermi level it is lowest (0.36) at +1.05 eV.", "The remaining notes are on the crystal's structure and ground state.", "Another structure of this formula, one from OQMD in space group Cmcm, lies 12 meV per atom below the crystal."]}, "run_times": {"this_property": ["Our DFT code, r²SCAN single point with density of states (8 atoms, 405 k-points, 2,048-point k-mesh for the density of states, spin-polarised): 19 s on 16 vCPUs (Intel Xeon)."]}}